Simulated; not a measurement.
{"formula": "Ba6As3N", "space_group": "R-3", "property": "relaxed structure and formation energy", "method": {"name": "r²SCAN+rVV10", "program": "dft"}, "notes": ["The hull is built from a list of measured and predicted phases of these elements, in the same method. Most of those were relaxed by a learned potential and then loosely by DFT, which in a few left the potential's cell as it was.", "A label such as Ba1 counts that element's sites, in the structure's order.", "The formation energy is relative to bcc Ba, grey As and N₂ molecules.", "Our list of phases has no other structure of this formula, so none was compared."], "caution": "Some of these results are doubtful; see the notes after them.", "structure": {"cell": {"a": 13.621, "c": 14.175}, "sites": [["Ba", "18f", 0.036, 0.1954, 0.3978], ["Ba", "18f", 0.0349, 0.1916, 0.904], ["As", "18f", 0.0524, 0.2723, 0.1765], ["N", "3a", 0, 0, 0], ["N", "3b", 0, 0, 0.5]], "relaxed_in": "r²SCAN+rVV10", "before_relaxation": {"source": "a calculated one from the Alexandria database", "space_group": "R-3", "cell": {"a": 13.641, "c": 14.922}, "sites": [["Ba", "18f", 0.0295, 0.1951, 0.4001], ["Ba", "18f", 0.0332, 0.1878, 0.8974], ["As", "18f", 0.0514, 0.2708, 0.1873], ["N", "3a", 0, 0, 0], ["N", "3b", 0, 0, 0.5]]}}, "values": {"formation_energy_eV_per_atom": -1.121, "energy_above_hull_meV_per_atom": 90, "cohesive_energy_eV_per_atom": 3.85, "band_gap_eV": 0.84, "gap_is_direct": false, "least_direct_gap_eV": 0.92, "density_g_per_cm3": 4.65, "volume_Å3_per_atom": 37.96, "magnetic_order": "none", "dimensions_of_bonding": 3, "is_polar": false, "nearest_neighbours_Å": {"Ba–N": 2.77, "Ba–As": 3.22}, "neighbours": {"Ba1": "1 N at 2.85 Å and 3 As (1 at 3.22, 1 at 3.28 and 1 at 3.34 Å) [BaNAs₃, with angles of 94 to 137°]", "Ba2": "1 N at 2.77 Å, 4 As (3 at 3.22 to 3.42 and 1 at 3.99 Å) and 2 Ba at 3.63 Å [BaNAs₄ trigonal bipyramid]", "As": "7 Ba (6 at 3.22 to 3.42 and 1 at 3.99 Å)", "N1": "6 Ba at 2.77 Å", "N2": "6 Ba at 2.85 Å"}, "lowest_mixture_of_other_formulas": [{"formula": "Ba3As2", "space_group": "I-42d", "share_of_atoms": 0.5, "formation_energy_eV_per_atom": -1.353, "structure_is_by_analogy": true}, {"formula": "Ba3AsN", "space_group": "P6_3/mmc", "share_of_atoms": 0.5, "formation_energy_eV_per_atom": -1.068, "structure_is_by_analogy": true}], "energy_above_that_mixture_meV_per_atom": 90}, "notes_on_the_results": {"notes": ["DFT reaches this structure both by itself and after a learned potential has taken the relaxation's first steps. No distortion of lower symmetry was looked for, except any that an order of spins or orbitals brings, so the crystal may be unstable against one.", "Through its 3 As and 1 N, Ba1 shares edges with 5 Ba, and corners with 13 Ba (Ba–N/As–Ba 96 to 180°). Through its 4 As and 1 N, Ba2 shares faces with 2 Ba, edges with 5 Ba, and corners with 13 Ba (Ba–As/N–Ba 98 to 180°).", "No moments survive from a start with parallel spins.", "The band gap is indirect, from the zone-boundary point k = (0.5, 0.5, 0) to Γ. The least direct gap lies at Γ. Here k is in the reciprocal axes of the conventional cell.", "At its size, the gap in r²SCAN+rVV10 is typically 20 to 40% too narrow, by our tests, and can be under half the real one."], "on_the_method": {"known_error": "On compounds with a large volume per atom in our tests, it missed measured formation enthalpies by 0.06 eV per atom and volumes by 1.7% on average. Its competing phases and elements may have used any of our builds. Put on one zero, their energies agreed within 0.13 meV per atom in nine of ten, but about one magnetic run in fifty ended in another state."}}, "run_times": {"relaxation_and_ground_state": ["The learned potential PET-MAD, first guess at the structure, which DFT may not use (20 atoms): 14 s on 4 vCPUs (AMD EPYC).", "r²SCAN+rVV10 single point, 2 runs (20 atoms, 3×3×3 k-mesh, spin-polarised): 10 to 11 s each on 16 vCPUs (AMD EPYC).", "r²SCAN+rVV10 relaxation, 3 runs (20 atoms): from 14 s (54 k-points, 2 steps) to 20 s (32 k-points, 6 steps) on 16 vCPUs (AMD EPYC), summing to 51 s.", "r²SCAN+rVV10 single point with band energies, 2 runs (20 atoms, 54 k-points): 16 s (bands at 32 k-points) and 20 s (bands at 33 k-points) on 16 vCPUs (AMD EPYC).", "Together these used 30 vCPU-minutes."]}}